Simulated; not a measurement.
{"formula": "Mg2HgTe3", "space_group": "Cc", "property": "point defect", "of": {"defect": "interstitial H"}, "method": {"name": "DD-RSH-CAM supercell at one k-point, with the atoms held where r²SCAN+rVV10 left them after a search in PBEsol, and corrected for its size", "program": "VASP 6.6.1, with our DFT code for the band gap and the permittivities, and pydefect 0.10.1 for the correction", "known_error": "Hydrogen's levels were 0.13 eV from measured ones on average in eight semiconductors."}, "notes": ["Charges from +1 to −1 were calculated, in a supercell of 48 atoms whose images lie 12.1 Å apart. There, at one mean-value k-point, away from Γ, VASP relaxed eleven defect structures with PBEsol, and then, with r²SCAN+rVV10, the best at each charge that the defect held. A relaxation stops, often at its first step in the second functional, once it is predicted to gain under 4 meV more in the first or 8 meV in the second, and that gain is counted. One that runs out of steps may have up to 50 meV left. The size correction (after Kumagai and Oba) uses a static permittivity of 10.3 to 11.1 by axis.", "Only its likeliest places were calculated, so a lower one may have been missed. Only the nearest neighbours are listed, so longer bonds may be left out.", "The remaining notes are on the crystal's structure and ground state.", "The gap in r²SCAN+rVV10 is typically 20 to 30% too narrow, by our tests.", "With spin–orbit coupling a gap in r²SCAN+rVV10 is usually too narrow, so it needn't be nearer the real one than the gap without."], "caution": "Some of these results are doubtful; see the notes after them.", "structure": {"cell": {"a": 7.917, "b": 13.709, "c": 7.936, "beta": 109.59}, "sites": [["Mg", "4a", 0, 0.0827, 0], ["Mg", "4a", 0.0044, 0.2496, 0.5006], ["Hg", "4a", 0.0025, 0.4159, 0.9991], ["Te", "4a", 0.3739, 0.0854, 0.1207], ["Te", "4a", 0.3771, 0.253, 0.6286], ["Te", "4a", 0.3832, 0.4161, 0.128]], "relaxed_in": "r²SCAN+rVV10", "starting_structure": "a calculated one from the Alexandria database"}, "values": {"host_band_gap_eV": 2.56, "stable_charges": [1, -1], "transition_levels": [{"charges": "+1/-1", "above_valence_band_eV": 1.51, "below_conduction_band_eV": 1.05}]}, "ground_state": {"method": "r²SCAN+rVV10", "program": "our DFT code", "energy_above_hull_meV_per_atom": 12, "magnetic_order": "none"}, "notes_on_the_results": {"notes": ["VASP then ran DD-RSH-CAM on three of the defect's structures and on the perfect cell, with the atoms held. Those are the states that were stable in r²SCAN or might become so, and the hybrid hasn't tested any other charge. The valence-band top is the perfect cell's highest level, moved by r²SCAN's step from its k-point to the true top, and the gap of 2.6 eV is DD-RSH-CAM's by our DFT code. These values leave out spin–orbit coupling, which narrows the ground state's gap by 0.24 eV. DD-RSH-CAM's share of exact exchange falls from 100% at short range to 15% at long range, which is the inverse of the crystal's electronic permittivity, and is half way between at 0.4 Å.", "As the Fermi level rises through the gap, the defect's charge goes from +1 to −1. (+1/−1) lies 1.51 eV above the valence-band top and 1.05 eV below the conduction-band bottom. It takes more than one electron at once (negative U), and there the charge 0 lies 0.59 eV higher.", "Counting from the valence-band top, the study from r²SCAN+rVV10's energies, in HSE06's gap of 2.1 eV, has (+1/−1) at 1.17 eV. That puts (+1/−1) 0.90 eV below HSE06's conduction-band bottom.", "At a charge of +1, it has 1 Te at 1.69 Å, and one Hg atom has moved 0.7 Å away from it. At a charge of −1, it has 3 Mg at 2.00 to 2.05 Å, and 3 Mg atoms have moved 0.6 to 0.8 Å towards it.", "Not every starting structure settled in the search for a distortion that traps an electron at a charge of +1, so a lower state at a charge of 0 may have been missed."]}, "run_times": {"this_property": ["Our DFT code, r²SCAN DFPT permittivity and Born charges with their ground state (12 atoms, 36 k-points, 6×6×6 k-mesh for the density and further k-points of its own for the field's response): 8 s on one H100 GPU.", "Our DFT code, RPA@r²SCAN dielectric matrix at one q-point with its ground state (12 atoms, 1 k-point, 1,692 empty bands, 150 eV screening cutoff): 35 s on 16 vCPUs (AMD EPYC).", "Our DFT code, DD-RSH-CAM single point (12 atoms, 3×3×3 k-mesh): 2.7 min on 16 vCPUs (AMD EPYC).", "Our DFT code, DD-RSH-CAM's screened stand-in single point with band energies (12 atoms, 3×3×3 k-mesh, bands at 4 k-points): 4.3 min on 16 vCPUs (AMD EPYC).", "Our DFT code, r²SCAN single point, 2 runs (12 atoms): 13 s (3×3×3 k-mesh) and 30 s (96 k-points) on 4 vCPUs (AMD EPYC).", "Our DFT code, r²SCAN single point with band energies (12 atoms, 3×3×3 k-mesh, bands at 80 k-points): 18 s on 16 vCPUs (AMD EPYC).", "Our DFT code, r²SCAN single point with band energies, 4 runs (12 atoms): from 15 s (3×3×3 k-mesh, bands at 8 k-points) to 34 s (60 k-points, bands at 4 k-points) on 4 vCPUs (AMD EPYC), summing to 85 s.", "Our DFT code, HSE06 single point with band energies (12 atoms, 3×3×3 k-mesh, bands at 3 k-points): 2.5 min on 16 vCPUs (AMD EPYC).", "Our DFT code, r²SCAN DFPT Γ-point phonons, permittivity and Born charges with their ground state (12 atoms, 36 k-points, 6×6×6 k-mesh for the density and further k-points of its own for the field's response): 3.6 min on 16 vCPUs (AMD EPYC).", "pydefect, finite-size charge corrections, 20 runs: 2 to 3 s each on 4 vCPUs (AMD EPYC), summing to 58 s.", "Its runs, timed or not, include those on the perfect crystal, and the semilocal search for the defect's structures."]}}